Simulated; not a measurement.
{"formula": "CaHfCu10", "space_group": "Pmmm", "property": "optical response and colour of a metal", "method": {"name": "r²SCAN", "program": "dft", "known_error": "In our tests on 21 metals, its reflectance near 633 nm missed the measured one by 4 percentage points in the median, but by 19 to 28 in copper, TiN and AuAl₂, and in an earlier test by 38 in VN."}, "notes": ["The spectrum is that of independent particles, without local fields or spin–orbit coupling. The free electrons' damping isn't calculated, but taken as 0.1 eV. The transitions between bands are smeared by 0.1 eV, and their lifetimes, which would smooth peaks and dips, are left out.", "A reflectance is a flat surface's at normal incidence, and the colour is that of its mirror reflection in daylight. They and ε are means over polarisations. The film is free-standing and has that mean ε, and the sunlight is AM1.5G. The sphere is far smaller than the wavelength, and a value for a range is a mean over photon energy.", "r²SCAN puts the filled d bands of Cu too high, so any transitions from them begin too low, in a true metal by some tenths of an eV.", "The lowest plasmon is taken as the first energy at which ε₁ rises through zero with an ε₂ under 2, or under 5 if that zero is sharp. The strongest peak of energy loss can lie far higher. Over 8 eV ε₁ often grazes zero, so the plasmon can be many eV wide, and another zero could have counted. Its energy hasn't been tested against measurement."], "structure": {"cell": {"a": 4.014, "b": 4.93, "c": 8.537}, "sites": [["Ca", "1a", 0, 0, 0], ["Hf", "1g", 0, 0.5, 0.5], ["Cu", "1d", 0.5, 0, 0.5], ["Cu", "1f", 0.5, 0.5, 0], ["Cu", "2q", 0, 0, 0.3408], ["Cu", "2r", 0, 0.5, 0.1757], ["Cu", "4v", 0.5, 0.2575, 0.2615]], "relaxed_in": "r²SCAN", "starting_structure": "a calculated one from the Alexandria database"}, "values": {"unscreened_plasma_energy_of_free_electrons_eV": 5.13, "least_unscreened_plasma_energy_over_polarisations_eV": 3.86, "polarisation_of_plasmon_and_onset": "along a", "lowest_plasmon_eV": 8.19, "interband_onset_eV": null, "reflectance_percent": {"450 nm": 53, "550 nm": 61, "633 nm": 67, "650 nm": 68}, "permittivity_at_633_nm": {"ε1": -9.7, "ε2": 12}, "interband_ε2": {"0.5 eV": 114, "0.75 eV": 67, "1 eV": 38, "1.25 eV": 20, "1.5 eV": 14, "2 eV": 11, "3 eV": 8.8, "5 eV": 5.6}, "plasmonic_quality_−ε1/ε2_at_633_nm": 0.84, "colour_CIELAB": {"L*": 83, "a*": 1, "b*": 8, "C*": 8}, "sunlight_absorbed_by_an_opaque_piece_percent": 28, "daylight_through_a_10_nm_film_percent": 36, "width_of_hyperbolic_range_eV": 0.0, "absorption_of_a_small_sphere_in_water_um2_per_um3": {"400 to 700 nm": 25, "700 to 1350 nm": 3.4}, "mean_interband_ε2_from_800_to_2500_nm": 45}, "ground_state": {"method": "r²SCAN", "program": "dft", "energy_above_hull_meV_per_atom": 57, "magnetic_order": "none"}, "notes_on_the_results": {"notes": ["The free electrons' plasma energy is 5.13 eV (6.8 along a, 3.9 along b and 4.3 along c). The plasmon is given for light polarised along a, where the crystal conducts best. With the transitions between bands, the lowest plasmon lies at 8.19 eV, where that polarisation's ε₁ rises through zero and ε₂, with the free electrons' part, is 1.9.", "For light polarised along a, the ε₂ of the transitions between bands is already over 1 at 0.3 eV, the lowest energy that is looked at, so no onset is given. A clear window, in which it stays under 1 just above the plasmon, is looked for only where the plasmon lies under 5 eV.", "At 633 nm, by axis, ε is −12 + 9.3i along a, −7.7 + 12i along b and −9.8 + 13i along c. Depending on the polarisation, it reflects 73% along a, 62% along b and 65% along c, a contrast of 11 points.", "The absorption of a small sphere of it in water has no strong, clear peak between 0.5 and 5 eV, but rises to 78 μm² per μm³ by 5 eV. The sphere's plasmon needs ε₁ near −3.5 and a small ε₂."]}, "run_times": {"this_property": ["r²SCAN single point with independent-particle optics (12 atoms, 360 k-points, 180-point k-mesh for the optics, 179 bands, k·p interpolation between the k-points): 3.9 min on 4 vCPUs (Intel Xeon)."]}}